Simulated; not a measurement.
{"formula": "K2ThCl8", "space_group": "C2/m", "property": "refractive index and optical absorption", "method": {"name": "r²SCAN+rVV10 by independent particles, moved to HSE06's gap, without excitons, local fields, phonons or spin–orbit coupling", "program": "dft", "known_error": "In our tests on 54 crystals with direct gaps over 1.2 eV, it missed the refractive index measured below the gap by 3% on average, while Abbe numbers were about a quarter too high, and absorption near the edge was often only half the measured."}, "notes": ["Local fields, which are strong in a molecule or a molecular ion, would lower the index most along its bonds, and can halve the birefringence.", "The onsets rest on HSE06's gap, which is too narrow in such halides, and leave out excitons, which lower a real edge and so take back part of that error. In our tests on five, that gap lay from 1.5 eV under the measured edge of absorption to 0.3 above it.", "Coordinates of k are in the reciprocal axes of the conventional cell.", "The remaining notes are on the crystal's structure and ground state.", "The gap of a halide in r²SCAN+rVV10 is typically 25 to 35% too narrow, by our tests."], "structure": {"cell": {"a": 11.21, "b": 9.184, "c": 7.962, "beta": 115.53}, "sites": [["K", "4i", 0.2668, 0, 0.62], ["Th", "2a", 0, 0, 0], ["Cl", "4i", 0.2346, 0, 0.9823], ["Cl", "4i", 0.4266, 0, 0.3661], ["Cl", "8j", 0.0915, 0.1979, 0.2759]], "relaxed_in": "r²SCAN+rVV10", "starting_structure": "a calculated one from the Alexandria database"}, "values": {"refractive_index_at_long_wavelengths": 1.66, "electronic_permittivity": 2.76, "refractive_index_at_589_nm": 1.69, "refractive_index_at_589_nm_by_polarisation": {"along b": 1.6, "at 20° from a": 1.61, "at 45° from c": 1.86}, "birefringence_at_long_wavelengths": 0.229, "birefringence_at_589_nm": 0.267, "abbe_number": 28, "onset_of_direct_absorption_at_1_per_μm_eV": 4.54, "onset_above_band_gap_eV": 0.12, "onset_of_direct_absorption_at_10_per_μm_eV": 4.77, "direct_absorption_at_589_nm_per_μm": 0, "efficiency_of_an_ideal_solar_cell_0.5_μm_thick_by_direct_absorption_percent": 0.0}, "ground_state": {"method": "r²SCAN+rVV10", "program": "dft", "energy_above_hull_meV_per_atom": 68, "magnetic_order": "none"}, "notes_on_the_results": {"notes": ["Every transition is moved up by 1.17 eV, which makes the least direct gap 4.42 eV, as in HSE06. That is also its band gap.", "The transition across r²SCAN+rVV10's least direct gap, at the zone-boundary point k = (0, 0, 0.5), is forbidden or nearly so: its Kane energy 2|p|²/m is under 0.01 eV. The first transition at that point whose mean Kane energy is 1 eV or more lies 0.74 eV higher.", "Some polarisation reaches 1 per μm at 4.53 eV, and at 5.41 eV all of them do, a spread of 0.88 eV. The first polarisation lies at 46° from c and the last at 18° from a, 88° apart. In between, the strongest absorption falls back to 1.8 per μm, at 4.66 eV.", "Up to 11 eV, the mean ε₂, smoothed by 0.1 eV, has 7 peaks, of which the lowest in energy and the most prominent are 3.4 at 5.1 eV, 1.7 at 7.0 eV, 4.0 at 7.9 eV and 3.1 at 9.5 eV."]}, "run_times": {"this_property": ["HSE06 single point with band energies (11 atoms, 18 k-points, bands at 4 k-points): 15 s on 16 vCPUs (AMD EPYC).", "r²SCAN+rVV10 single point with independent-particle optics (11 atoms, 48 k-points, 119 bands, k·p interpolation between the k-points): 82 s on 4 vCPUs (Intel Xeon).", "r²SCAN+rVV10 single point with independent-particle optics (11 atoms, 48 k-points, 1 k-point for the optics, 39 empty bands): 39 s on 4 vCPUs (Intel Xeon).", "Together these used 12 vCPU-minutes."]}}